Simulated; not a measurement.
{"series": "on bare Al(111): MCl₃ dissociates at its bond to Cl", "what_changes": "the central atom M", "about": "These values are gathered from the members' own records, and the series may have further members that aren't given here. A pair of members is compared in the methods that have both. The methods disagree on it if two put it in opposite orders, each by more than any stated margin, and it's otherwise too close to tell if one is within that margin. Signs are counted likewise. A percentage is null where the mean size is within the margin. Agreement between methods doesn't show that they're right.", "quantities": [{"quantity": "the barrier from the lowest earlier minimum on the surface to the saddle, in eV", "methods_and_checks": ["Plane-wave PAW DFT on slabs in the DFT code, with no zero-point terms. A learned potential proposed the structures, r²SCAN+rVV10 converged them, and any other method is a single point on those. This sort of step missed our check against measurements. Against 10 barriers from the gas to the dissociation of H₂, CH₄ and NH₃ on elemental metals, derived from experiments, r²SCAN+rVV10 was off by 0.34 eV on average (55% of their mean size), and too low in 9. Of 24 differences over 0.3 eV between those cases, r²SCAN+rVV10 had the right sign in 24, and was off by 0.26 eV (35%) on average. Most of the references are for a rigid face, where ours relaxes. That of H₂ on Ru is on the way in from the gas, where ours is a later saddle. No precursor was checked. RPBE has no dispersion term, so can put a state that dispersion binds, as it does a large adsorbed molecule, far too high. The methods' agreement is therefore also counted without it."], "members": [{"member": "Al (monomer)", "r²SCAN+rVV10": 0.43, "rev-vdW-DF2": 0.38, "RPBE": 0.35}, {"member": "B", "r²SCAN+rVV10": 0.06, "rev-vdW-DF2": 0.06, "RPBE": 0.04}], "agreement": {"margin": 0.03, "all methods but RPBE": {"on_each_member's_sign": {"agree": 2, "disagree": 0}, "on_each_pair's_order": {"agree": 1, "disagree": 0}}, "all methods": {"on_each_member's_sign": {"agree": 2, "disagree": 0}, "on_each_pair's_order": {"agree": 1, "disagree": 0}}, "rev-vdW-DF2 against r²SCAN+rVV10": {"on_each_member's_sign": {"agree": 2, "disagree": 0}, "on_each_pair's_order": {"agree": 1, "disagree": 0}, "mean_difference": -0.025, "mean_absolute_difference_as_percent_of_the_mean_size": 10.2, "mean_absolute_difference_in_changes_between_members_as_percent_of_their_mean_size": 13.5}, "RPBE against r²SCAN+rVV10": {"on_each_member's_sign": {"agree": 2, "disagree": 0}, "on_each_pair's_order": {"agree": 1, "disagree": 0}, "mean_difference": -0.05, "mean_absolute_difference_as_percent_of_the_mean_size": 20.4, "mean_absolute_difference_in_changes_between_members_as_percent_of_their_mean_size": 16.2}}}, {"quantity": "the largest rise on the whole way from the reactants to the products, any desorption included, in eV", "methods_and_checks": ["Plane-wave PAW DFT on slabs in the DFT code, with no zero-point terms. A learned potential proposed the structures, r²SCAN+rVV10 converged them, and any other method is a single point on those. This sort of step missed our check against measurements. Against 10 barriers from the gas to the dissociation of H₂, CH₄ and NH₃ on elemental metals, derived from experiments, r²SCAN+rVV10 was off by 0.34 eV on average (55% of their mean size), and too low in 9. Of 24 differences over 0.3 eV between those cases, r²SCAN+rVV10 had the right sign in 24, and was off by 0.26 eV (35%) on average. Most of the references are for a rigid face, where ours relaxes. That of H₂ on Ru is on the way in from the gas, where ours is a later saddle. No precursor was checked. RPBE has no dispersion term, so can put a state that dispersion binds, as it does a large adsorbed molecule, far too high. The methods' agreement is therefore also counted without it."], "members": [{"member": "Al (monomer)", "r²SCAN+rVV10": 0.43, "rev-vdW-DF2": 0.38, "RPBE": 0.35}, {"member": "B", "r²SCAN+rVV10": 0.06, "rev-vdW-DF2": 0.06, "RPBE": 0.33}], "agreement": {"margin": 0.03, "all methods but RPBE": {"on_each_member's_sign": {"agree": 2, "disagree": 0}, "on_each_pair's_order": {"agree": 1, "disagree": 0}}, "all methods": {"on_each_member's_sign": {"agree": 2, "disagree": 0}, "on_each_pair's_order": {"agree": 0, "disagree": 0, "too_close_to_tell": 1}}, "rev-vdW-DF2 against r²SCAN+rVV10": {"on_each_member's_sign": {"agree": 2, "disagree": 0}, "on_each_pair's_order": {"agree": 1, "disagree": 0}, "mean_difference": -0.025, "mean_absolute_difference_as_percent_of_the_mean_size": 10.2, "mean_absolute_difference_in_changes_between_members_as_percent_of_their_mean_size": 13.5}, "RPBE against r²SCAN+rVV10": {"on_each_member's_sign": {"agree": 2, "disagree": 0}, "on_each_pair's_order": {"agree": 0, "disagree": 0, "too_close_to_tell": 1}, "mean_difference": 0.095, "mean_absolute_difference_as_percent_of_the_mean_size": 71.4, "mean_absolute_difference_in_changes_between_members_as_percent_of_their_mean_size": 94.6}}}, {"quantity": "the saddle's energy from the gas, in eV", "methods_and_checks": ["Plane-wave PAW DFT on slabs in the DFT code, with no zero-point terms. A learned potential proposed the structures, r²SCAN+rVV10 converged them, and any other method is a single point on those. This sort of step missed our check against measurements. Against 10 barriers from the gas to the dissociation of H₂, CH₄ and NH₃ on elemental metals, derived from experiments, r²SCAN+rVV10 was off by 0.34 eV on average (55% of their mean size), and too low in 9. Of 24 differences over 0.3 eV between those cases, r²SCAN+rVV10 had the right sign in 24, and was off by 0.26 eV (35%) on average. Most of the references are for a rigid face, where ours relaxes. That of H₂ on Ru is on the way in from the gas, where ours is a later saddle. No precursor was checked. RPBE has no dispersion term, so can put a state that dispersion binds, as it does a large adsorbed molecule, far too high. The methods' agreement is therefore also counted without it."], "members": [{"member": "Al (monomer)", "r²SCAN+rVV10": -0.77, "rev-vdW-DF2": -0.87, "RPBE": -0.07}, {"member": "B", "r²SCAN+rVV10": -0.45, "rev-vdW-DF2": -0.55, "RPBE": 0.33}], "agreement": {"margin": 0.03, "all methods but RPBE": {"on_each_member's_sign": {"agree": 2, "disagree": 0}, "on_each_pair's_order": {"agree": 1, "disagree": 0}}, "all methods": {"on_each_member's_sign": {"agree": 1, "disagree": 1}, "on_each_pair's_order": {"agree": 1, "disagree": 0}}, "rev-vdW-DF2 against r²SCAN+rVV10": {"on_each_member's_sign": {"agree": 2, "disagree": 0}, "on_each_pair's_order": {"agree": 1, "disagree": 0}, "mean_difference": -0.1, "mean_absolute_difference_as_percent_of_the_mean_size": 16.4, "mean_absolute_difference_in_changes_between_members_as_percent_of_their_mean_size": 0.0}, "RPBE against r²SCAN+rVV10": {"on_each_member's_sign": {"agree": 1, "disagree": 1}, "on_each_pair's_order": {"agree": 1, "disagree": 0}, "mean_difference": 0.74, "mean_absolute_difference_as_percent_of_the_mean_size": 121.3, "mean_absolute_difference_in_changes_between_members_as_percent_of_their_mean_size": 25.0}}}, {"quantity": "the adsorption energy, in eV", "methods_and_checks": ["Plane-wave PAW DFT on slabs in the DFT code, with no zero-point terms. A learned potential proposed the structures, r²SCAN+rVV10 converged them, and any other method is a single point on those. This sort of step missed our check against measurements. Against 10 barriers from the gas to the dissociation of H₂, CH₄ and NH₃ on elemental metals, derived from experiments, r²SCAN+rVV10 was off by 0.34 eV on average (55% of their mean size), and too low in 9. Of 24 differences over 0.3 eV between those cases, r²SCAN+rVV10 had the right sign in 24, and was off by 0.26 eV (35%) on average. Most of the references are for a rigid face, where ours relaxes. That of H₂ on Ru is on the way in from the gas, where ours is a later saddle. No precursor was checked. RPBE has no dispersion term, so can put a state that dispersion binds, as it does a large adsorbed molecule, far too high. The methods' agreement is therefore also counted without it."], "members": [{"member": "Al (monomer)", "r²SCAN+rVV10": -1.21, "rev-vdW-DF2": -1.24, "RPBE": -0.42}, {"member": "B", "r²SCAN+rVV10": -0.51, "rev-vdW-DF2": -0.61, "RPBE": 0.3}], "agreement": {"margin": 0.03, "all methods but RPBE": {"on_each_member's_sign": {"agree": 2, "disagree": 0}, "on_each_pair's_order": {"agree": 1, "disagree": 0}}, "all methods": {"on_each_member's_sign": {"agree": 1, "disagree": 1}, "on_each_pair's_order": {"agree": 1, "disagree": 0}}, "rev-vdW-DF2 against r²SCAN+rVV10": {"on_each_member's_sign": {"agree": 2, "disagree": 0}, "on_each_pair's_order": {"agree": 1, "disagree": 0}, "mean_difference": -0.065, "mean_absolute_difference_as_percent_of_the_mean_size": 7.6, "mean_absolute_difference_in_changes_between_members_as_percent_of_their_mean_size": 10.0}, "RPBE against r²SCAN+rVV10": {"on_each_member's_sign": {"agree": 1, "disagree": 1}, "on_each_pair's_order": {"agree": 1, "disagree": 0}, "mean_difference": 0.8, "mean_absolute_difference_as_percent_of_the_mean_size": 93.0, "mean_absolute_difference_in_changes_between_members_as_percent_of_their_mean_size": 2.9}}}, {"quantity": "the reaction energy, in eV", "methods_and_checks": ["Plane-wave PAW DFT on slabs in the DFT code, with no zero-point terms. A learned potential proposed the structures, r²SCAN+rVV10 converged them, and any other method is a single point on those. This sort of step missed our check against measurements. Against 10 barriers from the gas to the dissociation of H₂, CH₄ and NH₃ on elemental metals, derived from experiments, r²SCAN+rVV10 was off by 0.34 eV on average (55% of their mean size), and too low in 9. Of 24 differences over 0.3 eV between those cases, r²SCAN+rVV10 had the right sign in 24, and was off by 0.26 eV (35%) on average. Most of the references are for a rigid face, where ours relaxes. That of H₂ on Ru is on the way in from the gas, where ours is a later saddle. No precursor was checked. RPBE has no dispersion term, so can put a state that dispersion binds, as it does a large adsorbed molecule, far too high. The methods' agreement is therefore also counted without it."], "members": [{"member": "Al (monomer)", "r²SCAN+rVV10": -0.86, "rev-vdW-DF2": -0.96, "RPBE": -0.17}, {"member": "B", "r²SCAN+rVV10": -0.8, "rev-vdW-DF2": -0.89, "RPBE": 0.01}], "agreement": {"margin": 0.03, "all methods but RPBE": {"on_each_member's_sign": {"agree": 2, "disagree": 0}, "on_each_pair's_order": {"agree": 1, "disagree": 0}}, "all methods": {"on_each_member's_sign": {"agree": 1, "disagree": 0, "too_close_to_tell": 1}, "on_each_pair's_order": {"agree": 1, "disagree": 0}}, "rev-vdW-DF2 against r²SCAN+rVV10": {"on_each_member's_sign": {"agree": 2, "disagree": 0}, "on_each_pair's_order": {"agree": 1, "disagree": 0}, "mean_difference": -0.095, "mean_absolute_difference_as_percent_of_the_mean_size": 11.4, "mean_absolute_difference_in_changes_between_members_as_percent_of_their_mean_size": 16.7}, "RPBE against r²SCAN+rVV10": {"on_each_member's_sign": {"agree": 1, "disagree": 0, "too_close_to_tell": 1}, "on_each_pair's_order": {"agree": 1, "disagree": 0}, "mean_difference": 0.75, "mean_absolute_difference_as_percent_of_the_mean_size": 90.4, "mean_absolute_difference_in_changes_between_members_as_percent_of_their_mean_size": 200.0}}}]}